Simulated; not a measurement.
{"formula": "CrH2Br6", "space_group": "C2/c", "property": "effective masses", "method": {"name": "r²SCAN+U+rVV10 without spin–orbit coupling or phonons, as the bare bands' conductivity masses, averaged over each edge's carriers at 300 K", "program": "The DFT code and BoltzTraP2 26.3.1"}, "notes": ["A carrier's mass is the harmonic mean over directions.", "The distance to the next band is the least at one k-point, among the states within 0.1 eV of the edge.", "The moments are held in their order, which a real crystal may have lost at 300 K. Another order, even of nearly the same energy, can halve or double a heavy mass.", "Values are capped at 50 mₑ. A heavier mass is only rough, and the interpolation's noise can make it far too light.", "These masses can depend strongly on the U, and with the same U two codes differed by a quarter in one of our tests. Real carriers in such a crystal may hop as small polarons, which are left out.", "The remaining notes are on the crystal's structure and ground state.", "In our tests on five chlorides and bromides, the gap in r²SCAN with a U was up to 1.5 eV too narrow.", "r²SCAN+U+rVV10 can choose the wrong magnetic order, or give one to a crystal that really has none."], "caution": "Some of these results are doubtful; see the notes after them.", "values": {"electron_mass_mₑ": 26, "electron_masses_by_direction_mₑ": {"at 5° from a": 11, "at 5° from the normal to the ab plane": "over 50", "along b": "over 50"}, "electron_density_of_states_mass_mₑ": 13, "effective_density_of_conduction_states_at_300_K_per_cm3": 1.2e+21, "distance_to_the_next_conduction_band_of_its_spin_eV": 0.0, "hole_mass_mₑ": 4.5, "hole_masses_by_direction_mₑ": {"along a": 1.8, "normal to the ab plane": 12, "along b": "over 50"}, "hole_density_of_states_mass_mₑ": 6.1, "effective_density_of_valence_states_at_300_K_per_cm3": 3.8e+20, "distance_to_the_next_valence_band_of_its_spin_eV": 0.0}, "structure": {"cell": {"a": 12.979, "b": 11.839, "c": 6.323, "beta": 77.42}, "sites": [["Cr", "4e", 0, 0.0761, 0.25], ["H", "8f", 0.1442, 0.4763, 0.6443], ["Br", "8f", 0.1136, 0.0686, 0.8735], ["Br", "8f", 0.097, 0.2457, 0.3277], ["Br", "8f", 0.1378, 0.4025, 0.8283]], "relaxed_in": "r²SCAN+U+rVV10 (U = 1 eV on Cr)", "starting_structure": "a calculated one from the Alexandria database"}, "ground_state": {"method": "r²SCAN+U+rVV10", "program": "dft", "energy_above_hull_meV_per_atom": 94, "magnetic_order": "antiferromagnetic", "kind_of_order_is_decided_in_this_method": false}, "notes_on_the_results": {"notes": ["Electrons: 11.3 mₑ at 5° from a, 63 at 5° from the normal to the ab plane and 100 along b, with a harmonic mean of 26.4. Their density-of-states mass, with all bands and valleys, is 13.4 mₑ. At the edge's own wavevector, the next band of its spin lies 0.06 eV higher. Among the states within 0.1 eV of the edge, that vertical distance falls to zero.", "Holes: 1.75 mₑ along a, 12.1 normal to the ab plane and 110 along b, with a harmonic mean of 4.52. Their density-of-states mass, with all bands and valleys, is 6.07 mₑ. At the edge's own wavevector, the next band of its spin lies 0.11 eV lower. Among the states within 0.1 eV of the edge, that vertical distance falls to zero.", "The gap of these bands, 0.87 eV, is well under HSE06's, 1.69, but HSE06 can overstate the gaps of such compounds, so either may be the nearer.", "The magnetic cell is twice as large as the crystal's primitive cell. That folds the bands, so the next band can be the same one, brought from another wavevector.", "The remaining notes are on the crystal's structure and ground state.", "The crystal's relaxation moved far from the starting structure.", "The magnetic order is undecided, since the lowest states are too close to rank with confidence.", "The gap depends on the order: in r²SCAN+U+rVV10 and on the same k-points, another state, with a net moment of 4.0 μB per formula unit, has a gap that is 0.06 eV narrower."], "on_the_method": {"known_error": "We have no test on magnets or on bands as narrow as its electrons' and holes', whose masses depend strongly on the functional and the U, and whose real carriers often hop as small polarons."}}, "run_times": {"this_property": ["r²SCAN+U+rVV10 single point with band energies, 7 runs (36 atoms, 48 k-points, spin-polarised): from 1.7 min (bands at 26 k-points) to 9.4 min (bands at 183 k-points) on 16 vCPUs (Intel Xeon), summing to 30 min.", "r²SCAN+U+rVV10 single point with band energies (36 atoms, 48 k-points, bands at 1 k-point, spin-polarised): 80 s on 4 vCPUs (Intel Xeon).", "BoltzTraP2, band interpolation and Boltzmann transport (36 atoms, 32 bands, 437 irreducible k-points): 11 s on 4 vCPUs (AMD EPYC).", "Together these used 8.0 vCPU-hours."]}}